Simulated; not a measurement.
{"formula": "Sr6PtSb2", "space_group": "P-62m", "property": "Bader charges", "method": {"name": "r²SCAN+rVV10, with Bader's analysis of the density", "program": "our DFT code", "known_error": "In our tests on over 100 crystals, our DFT code's and VASP's mean charges of an element differed by 0.01 e in the median, and by about 0.3 e at most, in perchlorates, where our DFT code's match a calculation with all the electrons."}, "notes": ["Sites are numbered by element in the order of the structure's list, and are given only where an element's atoms differ by 0.05 e or more.", "A Bader charge is not an oxidation state: in a salt it's usually smaller, and in an alloy it also counts how the atoms share the space.", "Our own script averages the atoms' charges, and gives any maximum of the density on a bond between two like atoms of a non-metal or metalloid to those atoms.", "Electrons between the atoms, as in an electride, count as an atom's unless the density has a maximum there.", "The values leave out spin–orbit coupling."], "caution": "The crystal's structure or ground state is in some doubt; see the notes after the results.", "values": {"mean_charges_e": {"Sr": 1.24, "Pt": -3.09, "Sb": -2.16}, "charges_of_unlike_sites_e": {"Sr1": 1.29, "Sr2": 1.18}, "mean_basin_volumes_Å3": {"Sr": 23.5, "Pt": 58.6, "Sb": 56.7}}, "structure": {"cell": {"a": 8.717, "c": 4.755}, "sites": [["Sr", "3f", 0.408, 0, 0], ["Sr", "3g", 0.7552, 0, 0.5], ["Pt", "1a", 0, 0, 0], ["Sb", "2d", "1/3", "2/3", 0.5]], "relaxed_in": "r²SCAN+rVV10", "starting_structure": "a calculated one from the Alexandria database"}, "ground_state": {"method": "r²SCAN+rVV10", "program": "our DFT code", "energy_above_hull_meV_per_atom": 80, "magnetic_order": "ferromagnetic", "kind_of_order_is_decided_in_this_method": false}, "notes_on_the_results": {"notes": ["The remaining notes are on the crystal's structure and ground state.", "The magnetic order is undecided, since a rougher run with opposed spins, which are slight within the atomic spheres, ended near or below parallel spins and wasn't followed up. DFT often gives a metal weak moments that the real one lacks, so this one's may not be real."]}, "run_times": {"this_property": ["Our DFT code, r²SCAN+rVV10 single point with Bader charges (9 atoms, 396 k-points, spin-polarised): 43 s on 16 vCPUs (AMD EPYC)."]}}